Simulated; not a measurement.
{"formula": "Ga3Sn", "space_group": "Cmcm", "property": "orbital make-up of the electronic states", "method": {"name": "r²SCAN, with Löwdin's projections of the states", "program": "our DFT code", "known_error": "In our tests on 61 crystals, our DFT code and VASP agreed within 0.05 eV on a centre and 1 point on a share nine times in ten, but another choice of orbitals often changes a share by 10 to 60% of itself, and typically moves a centre by 0.1 eV, or by 0.3 for an early metal's d and 0.7 for a metal's p."}, "notes": ["Our DFT code projects the states on free atoms' orbitals, made orthogonal by Löwdin's method, and our own script averages over energy, so counts and shares are approximate.", "A shell's centre is the mean energy of the middle 80% of its filled states, over all its element's atoms, and its marks are the means around their 10% and 90% points. Its count includes its share of the bonds, so a formally empty shell has one too.", "Energies are from the Fermi level, and states are counted down to −17 eV. A shell may have gaps between its marks, so its centre is a mean and needn't be a level. Weight in a distant band can pull a mark far out, and the centre too.", "Densities of states are of both spins, and are converged to about 5%, except beside narrow peaks and in dips. Those at the Fermi level are averaged over about 0.1 eV, so beside a steep edge they take in its tail.", "The rest of the states lies in shells that aren't named, such as most elements' outer s, or in no orbital, as between the atoms.", "These states are calculated without spin–orbit coupling, which would split Sn 5p.", "The remaining notes are on the crystal's structure and ground state.", "r²SCAN puts grey tin, the reference for Sn, about 0.1 eV per atom too far below white tin, the metal (against the real difference in Mehl et al., arXiv:2010.07168). So a metal's formation energy can be about 0.1 eV too high for each Sn atom, as our fit to measured intermetallics also finds, with a wide scatter. That changes its energy above the hull only where elemental Sn is a competing phase."], "values": {"filled_shells": {"Ga 4s": {"electrons_per_atom": 1.3, "centre_eV": -5.46, "lower_mark_eV": -9.8, "upper_mark_eV": -1.3}, "Ga 4p": {"electrons_per_atom": 1.8, "centre_eV": -4.11, "lower_mark_eV": -9.3, "upper_mark_eV": -0.6}, "Sn 5s": {"electrons_per_atom": 1.5, "centre_eV": -6.43, "lower_mark_eV": -10.3, "upper_mark_eV": -1.7}, "Sn 5p": {"electrons_per_atom": 2.1, "centre_eV": -3.57, "lower_mark_eV": -8.5, "upper_mark_eV": -0.6}}, "states_at_the_fermi_level_per_eV_per_atom": 0.42, "mean_states_per_eV_per_atom_in_ranges_from_the_fermi_level": {"−1.5 to 0 eV": 0.41, "−0.3 to 0 eV": 0.41, "0 to 0.3 eV": 0.4, "0 to 1.5 eV": 0.41}, "shares_at_the_fermi_level_percent": {"Ga 4p": 53, "Sn 5p": 22, "Ga 4s": 18, "Sn 5s": 5, "the rest": 2}, "states_at_the_fermi_level_per_eV_per_atom_of_its_element": {"Ga 4s": 0.1, "Ga 4p": 0.3, "Sn 5s": 0.083, "Sn 5p": 0.37}}, "structure": {"cell": {"a": 5.224, "b": 10.77, "c": 5.834}, "sites": [["Ga", "4c", 0, 0.1595, 0.25], ["Ga", "8f", 0, 0.3765, 0.5158], ["Sn", "4c", 0, 0.8848, 0.25]], "relaxed_in": "r²SCAN", "starting_structure": "a calculated one from the Alexandria database"}, "ground_state": {"method": "r²SCAN", "program": "our DFT code", "energy_above_hull_meV_per_atom": 153, "magnetic_order": "none"}, "notes_on_the_results": {"notes": ["Within 1.5 eV of the Fermi level the density of states, per eV and atom and averaged over about 0.1 eV, is highest (0.45) at +1.15 eV. Within 1.5 eV of the Fermi level it is lowest (0.39) at +0.30 eV."]}, "run_times": {"this_property": ["Our DFT code, r²SCAN single point with density of states (8 atoms, 384 k-points, 2,156-point k-mesh for the density of states): 21 s on 16 vCPUs (AMD EPYC)."]}}